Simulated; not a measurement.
{"formula": "InF3", "space_group": "R-3c", "property": "relaxed structure and ground state", "method": {"name": "optB86b-vdW", "program": "VASP 6.6.1", "in_general": "The crystal is relaxed with density functional theory in VASP, a plane-wave PAW code, using optB86b-vdW, a nonlocal van der Waals functional, with spin. DFT starts from a learned potential's guess (PET-MAD or PET-OMat) where that lies near the starting structure, and from the starting structure too where the guess goes far. A few collinear magnetic orders are tried wherever a moment survives, and the relaxation keeps the starting symmetry unless such an order lowers it. All this is at 0 K, for perfectly ordered crystals, without zero-point energy, spin–orbit coupling or a Hubbard U. VASP gives the energies, forces and stresses, and our own optimiser moves the atoms and the cell, with the stress corrected for the finite cutoff."}, "structure": {"cell": {"a": 5.198, "c": 14.765}, "sites": [["In", "6b", 0, 0, 0], ["F", "18e", 0.3482, 0, 0.25]], "relaxed_in": "optB86b-vdW", "starting_structure": "a measured one from the Crystallography Open Database", "before_relaxation": {"space_group": "R-3c", "cell": {"a": 5.41, "c": 14.377}, "sites": [["In", "6b", 0, 0, 0], ["F", "18e", 0.3916, 0, 0.25]]}}, "values": {"volume_Å3_per_atom": 14.4, "density_g_per_cm3": 4.95, "formation_energy_eV_per_atom": -2.589, "band_gap_eV": 4.14, "least_direct_gap_eV": 4.17, "magnetic_order": "none"}, "measured": ["Measured at an unlisted temperature: a = 5.410 Å and c = 14.377 Å (Hoppe and Kissel, Journal of Fluorine Chemistry 24, 327, 1984; COD 1535574). The relaxed volume is 5.2% smaller. In the measured cell, the relaxed fractional coordinates put every atom within 0.24 Å of its measured place."], "notes_on_the_results": {"notes": ["Relaxed InF₃: space group R-3c, 8 atoms in the primitive cell, 14.40 Å³ per atom, 4.95 g/cm³", "Neighbours: In has 6 F at 2.09 Å [InF₆ octahedron]. F has 2 In at 2.09 Å (136° apart). The shortest In–In distance is 3.88 Å.", "DFT ends in this structure both from the starting structure and from a learned potential's guess.", "Formation energy: −2.589 eV per atom, from tetragonal In (space group I4/mmm) and F₂ molecules.", "Magnetism: no moments survive from a start with parallel spins.", "Band gap (optB86b-vdW): 4.14 eV, indirect, from the zone-boundary point k = (0, 0.5, 1) to Γ. The least direct gap is 4.17 eV, at Γ. Here k is in the reciprocal axes of the conventional cell."]}, "run_times": {"this_calculation": ["VASP, optB86b-vdW single point, 3 runs (8 atoms): from 25 s to 35 s (both of those: 50 k-points, spin-polarised, light settings) on 16 vCPUs (AMD EPYC), summing to 94 s.", "The learned potential PET-OMat, finite-difference Hessian to precondition DFT's relaxation, 2 runs (8 atoms): 11 to 13 s each on 4 vCPUs (AMD EPYC).", "VASP, optB86b-vdW relaxation, 2 runs (8 atoms): 63 s (50 k-points, 3 steps) and 1.8 min (3×3×3 k-mesh, 6 steps) on 16 vCPUs.", "VASP, optB86b-vdW single point with band energies (8 atoms, 108 k-points, bands at 89 k-points): 80 s on 16 vCPUs (AMD EPYC).", "Together these used 94 vCPU-minutes."]}}